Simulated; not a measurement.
{"formula": "Na3Sr2PaSe6", "space_group": "C2/m", "property": "relaxed structure and formation energy", "method": {"name": "r²SCAN+rVV10", "program": "dft", "known_error": "On compounds of Pa to Cm in our tests, with or without rVV10, it missed over 50 measured formation enthalpies by 0.07 to 0.08 eV per atom and 147 volumes by 2.2% on average. Its competing phases and elements may have used any of our builds. Put on one zero, their energies agreed within 0.13 meV per atom in nine of ten, but about one magnetic run in fifty ended in another state."}, "notes": ["A learned potential took the relaxation's first steps, and DFT finished it. No distortion of lower symmetry was looked for, except any that an order of spins or orbitals brings, so the crystal may be unstable against one.", "The values with spin–orbit coupling rest on a further run, with no atom moved. All the others leave it out. With Pa to Cm we haven't tested the coupling's effect on the formation energy against measurement, and it can differ much between functionals and between programs.", "The hull is built from a list of measured and predicted phases of these elements, in the same method. Most of those were relaxed by a learned potential and then loosely by DFT, which in a few left the potential's cell as it was.", "In our tests the cohesive energies of Th to Cm missed by up to 1 eV per atom.", "A label such as Na1 counts that element's sites, in the structure's order.", "The formation energy is relative to bcc Na, fcc Sr (ferromagnetic in r²SCAN+rVV10, unlike the real metal; the moments lower that metal by about 8 meV per Sr atom), tetragonal Pa and trigonal Se.", "Our list of phases has no other structure of this formula, so none was compared.", "Few compounds of Pa have been made, so a missing competing phase is likelier than usual.", "Protactinium has no stable isotope, so this crystal is radioactive.", "The gap in r²SCAN+rVV10 is typically 20 to 30% too narrow, by our tests.", "With spin–orbit coupling a gap in r²SCAN+rVV10 is usually too narrow, so it needn't be nearer the real one than the gap without."], "structure": {"cell": {"a": 7.47, "b": 12.935, "c": 7.255, "beta": 110.31}, "sites": [["Na", "2a", 0, 0, 0], ["Na", "4g", 0, 0.3311, 0], ["Sr", "4h", 0, 0.1667, 0.5], ["Pa", "2d", 0, 0.5, 0.5], ["Se", "4i", 0.2749, 0, 0.7352], ["Se", "8j", 0.2333, 0.347, 0.7412]], "relaxed_in": "r²SCAN+rVV10", "before_relaxation": {"source": "a calculated one from the Alexandria database", "space_group": "C2/m", "cell": {"a": 7.552, "b": 13.084, "c": 7.391, "beta": 110.22}, "sites": [["Na", "2a", 0, 0, 0], ["Na", "4g", 0, 0.3327, 0], ["Sr", "4h", 0, 0.1669, 0.5], ["Pa", "2d", 0, 0.5, 0.5], ["Se", "4i", 0.2745, 0, 0.7312], ["Se", "8j", 0.2315, 0.3477, 0.7373]]}}, "values": {"formation_energy_eV_per_atom": -1.814, "energy_above_hull_meV_per_atom": 0, "cohesive_energy_eV_per_atom": 4.34, "band_gap_eV": 1.89, "gap_is_direct": true, "least_direct_gap_eV": 1.89, "density_g_per_cm3": 4.79, "volume_Å3_per_atom": 27.39, "magnetic_order": "none", "formation_energy_with_spin_orbit_eV_per_atom": -1.821, "band_gap_with_spin_orbit_eV": 1.77, "least_direct_gap_with_spin_orbit_eV": 1.78, "dimensions_of_bonding": 3, "is_polar": false, "nearest_neighbours_Å": {"Pa–Se": 2.78, "Na–Se": 2.97, "Sr–Se": 3.06}, "neighbours": {"Na1": "6 Se (4 at 2.97 and 2 at 3.26 Å) [NaSe₆ octahedron, angles 84 to 96°]", "Na2": "6 Se (2 at 2.98, 2 at 3.01 and 2 at 3.19 Å) [NaSe₆ octahedron, angles 82 to 94°]", "Sr": "6 Se (2 at 3.06, 2 at 3.07 and 2 at 3.08 Å) [SrSe₆ octahedron, angles 80 to 95°]", "Pa": "6 Se (2 at 2.78 and 4 at 2.81 Å) [PaSe₆ octahedron]", "Se1": "1 Pa at 2.78 Å, 3 Na (2 at 3.01 and 1 at 3.26 Å) and 2 Sr at 3.06 Å", "Se2": "1 Pa at 2.81 Å, 3 Na (1 at 2.97, 1 at 2.98 and 1 at 3.19 Å) and 2 Sr at 3.07 and 3.08 Å"}, "lowest_mixture_of_other_formulas": [{"formula": "Na3PaSe4", "space_group": "P2/c", "share_of_atoms": 0.667, "formation_energy_eV_per_atom": -1.528, "structure_is_by_analogy": true}, {"formula": "SrSe", "space_group": "Fm-3m", "share_of_atoms": 0.333, "formation_energy_eV_per_atom": -2.388, "structure_is_from": "the Materials Project"}], "energy_above_that_mixture_meV_per_atom": 0}, "notes_on_the_results": {"notes": ["Through its 6 Se, each Na shares edges with 6 Na, 4 Sr and 2 Pa, and corners with 4 Sr and 2 Pa. Through its 6 Se, Sr shares edges with 6 Na, 3 Sr and 3 Pa, and corners with 6 Na. Through its 6 Se, Pa shares edges with 6 Na and 6 Sr, and corners with 6 Na.", "No moments survive from a start with parallel spins.", "The band gap is direct, at the zone-boundary point k = (0, 1, 0.5). Here k is in the reciprocal axes of the conventional cell."]}, "run_times": {"relaxation_and_ground_state": ["The learned potential PET-MAD, first guess at the structure, which DFT may not use (12 atoms): 17 s on 4 vCPUs (AMD EPYC).", "r²SCAN+rVV10 single point, 2 runs (12 atoms): 9 s (3×3×3 k-mesh) and 19 s (30 k-points, spin-polarised) on 4 vCPUs (AMD EPYC).", "r²SCAN+rVV10 single point (12 atoms, 5×5×5 k-mesh): 10 s on 16 vCPUs (AMD EPYC).", "r²SCAN+rVV10 relaxation (12 atoms, 30 k-points, 5 steps): 8 s on 16 vCPUs (AMD EPYC).", "r²SCAN+rVV10 single point with band energies, 2 runs (12 atoms, 30 k-points): 7 s (bands at 33 k-points) and 14 s (bands at 78 k-points) on 16 vCPUs (AMD EPYC).", "r²SCAN+rVV10+SOC single point with band energies, 2 runs (12 atoms, 3×3×3 k-mesh): 13 s (bands at 11 k-points) and 14 s (with a search for the band edges over many further k-points) on 16 vCPUs (AMD EPYC).", "Together these used 21 vCPU-minutes."]}}